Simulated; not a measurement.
{"formula": "CeO2", "space_group": "Fm-3m", "property": "a dopant's or impurity's charge states, levels and formation energy", "of": {"defect": "Li on Ce's site"}, "series": ["Guests on Ce's site in CeO2 (Fm-3m)", "Li on Ce's site in different crystals"], "results": {"r²SCAN": {"method": {"name": "r²SCAN supercell at one k-point, searched from several starting structures in PBEsol, corrected for its size, and set against HSE06's band edges, with the energies of the states that are stable or nearly so from a larger supercell of 117 atoms", "program": "VASP 6.6.1 for the supercells and the alignment of the band edges, and our DFT code for the host's permittivities, gap in HSE06 and competing phases, with our own scripts for the search, the relaxations and the size correction", "known_error": "As it's run here, against 16 measured levels of s and p elements on a site (12 in Si or Ge), this method was 0.09 eV off on average, or 7% of the gap (34% at worst), where guessing mid-gap is 31% off. That passed our mark. It gave no value for 2 more. The tests of the method as it's run here weren't blind: the calculation, and our rules for which values count, were refined after results on those cases had been seen, though nothing was fitted to them. Formation energies were checked only for 8 interstitial 3d metals in Si, and were 0.43 eV (16%) from measured ones on average, and mostly too low.", "formation_energies": "They are VASP's, all lowered by 0.04 eV, which is our DFT code's difference from it on single points at a charge of −3, each with its own elements. That is because VASP's PAW files here are lighter. At a charge of +3 the shifted energy still lies about 0.17 eV above our DFT code's."}, "values": {"host_band_gap_in_HSE06_eV": 3.63, "stable_charges": [1, 0, -3], "further_charges_may_be_stable": true, "transition_levels": [{"charges": "+1/0", "above_valence_band_eV": 0.86, "below_conduction_band_eV": 2.77}, {"charges": "0/-3", "above_valence_band_eV": 1.52, "below_conduction_band_eV": 2.11}], "formation_energy_with_fermi_level_at_valence_band_top_eV": {"+1": 3.45, "0": 4.3, "-1": 5.84, "-2": 7.86, "-3": 8.86}, "formation_energy_with_fermi_level_in_mid_gap_eV": 3.42, "growth_for_these_energies": {"favours_the_defect": "most", "chemical_potentials_from_elements_at_0_K_eV": {"Li": -2.42, "Ce": -8.97}, "in_equilibrium_with": ["O₂ gas at 1000 K and 1 bar", "solid Li₂O from the Materials Project"]}, "unpaired_electrons": {"+1": 2, "0": 1, "-3": 0}}, "bader_charges": {"method": "Bader's partition of r²SCAN's density in our DFT code, on VASP's structures and spins, in units of e. They are usually much smaller than formal charges.", "by_the_cell's_charge": {"+3": {"guest": 0.91, "atom_that_it_replaces": 2.41, "nearest_neighbours": [{"element": "O", "count": 7, "mean_charge": -0.75, "in_the_perfect_crystal": -1.2}]}, "+1": {"guest": 0.92, "atom_that_it_replaces": 2.41, "nearest_neighbours": [{"element": "O", "count": 6, "mean_charge": -0.86, "in_the_perfect_crystal": -1.2}]}, "0": {"guest": 0.92, "atom_that_it_replaces": 2.41, "nearest_neighbours": [{"element": "O", "count": 3, "mean_charge": -0.93, "in_the_perfect_crystal": -1.2}]}, "−3": {"guest": 0.93, "atom_that_it_replaces": 2.41, "nearest_neighbours": [{"element": "O", "count": 8, "mean_charge": -1.21, "in_the_perfect_crystal": -1.2}]}}}, "second_code": {"method": "Our DFT code repeated the stable states in r²SCAN as single points on VASP's structures and spins, with its own PAW files and its own energies of the elements. It then searched each for a lower electronic state, with the spin free and the atoms held. The structures, the band edges, any change in a larger supercell and any hydrogen-like estimate are taken from the first calculation, so those aren't checked.", "levels_above_valence_band": {"(+1/0)": {"VASP_eV": 0.86, "dft_eV": 0.92, "difference_as_percent_of_the_gap": 1.6}, "(0/−3)": {"VASP_eV": 1.52, "dft_eV": 1.53, "difference_as_percent_of_the_gap": 0.3}}, "formation_energy_from_the_elements_in_mid_gap": {"VASP_eV": 10.0, "dft_eV": 9.96, "difference_as_percent": -0.4}, "search_by_charge": {"+3": "It found no state more than 0.05 eV lower.", "+1": "It found no state more than 0.05 eV lower.", "0": "It found no state more than 0.05 eV lower.", "−3": "It found no state more than 0.05 eV lower."}}}, "HSE06": {"method": {"name": "HSE06 supercell at one k-point, with the atoms relaxed from where r²SCAN left them after a search in PBEsol, and also from where the other hybrid did, and from its own state with a further hole, and corrected for its size, with r²SCAN's changes of energy in a larger supercell of 117 atoms", "program": "Our DFT code, after the semilocal runs in VASP 6.6.1, with our own scripts for the search, the relaxations and the size correction", "known_error": "As it's run here, against 18 measured levels of s and p elements on a site (13 in Si or Ge), this method was 0.08 eV off on average, or 9% of the gap (36% at worst), and mostly too high, where guessing mid-gap is 32% off. That passed our mark. The tests of the method as it's run here weren't blind: the calculation, and our rules for which values count, were refined after results on those cases had been seen, though nothing was fitted to them."}, "values": {"host_band_gap_eV": 3.63, "stable_charges": [3, 1, 0, -3], "further_charges_may_be_stable": true, "transition_levels": [{"charges": "+3/+1", "above_valence_band_eV": 0.86, "below_conduction_band_eV": 2.77}, {"charges": "+1/0", "above_valence_band_eV": 1.08, "below_conduction_band_eV": 2.55}, {"charges": "0/-3", "above_valence_band_eV": 1.75, "below_conduction_band_eV": 1.87}]}}, "DD-RSH-CAM": {"method": {"name": "DD-RSH-CAM supercell at one k-point, with the atoms relaxed from where r²SCAN left them after a search in PBEsol, and also from where the other hybrid did, and corrected for its size, with r²SCAN's changes of energy in a larger supercell of 117 atoms", "program": "Our DFT code, after the semilocal runs in VASP 6.6.1, with our own scripts for the search, the relaxations and the size correction", "known_error": "As it's run here, against 16 measured levels of s and p elements on a site (13 in Si or Ge), this method was 0.10 eV off on average, or 10% of the gap (42% at worst), and mostly too high, where guessing mid-gap is 31% off. That passed our mark. It gave no value for 2 more. The tests of the method as it's run here weren't blind: the calculation, and our rules for which values count, were refined after results on those cases had been seen, though nothing was fitted to them."}, "values": {"host_band_gap_eV": 5.13, "stable_charges": [1, 0, -3], "further_charges_may_be_stable": true, "transition_levels": [{"charges": "+1/0", "above_valence_band_eV": 1.39, "below_conduction_band_eV": 3.75}, {"charges": "0/-3", "above_valence_band_eV": 2.17, "below_conduction_band_eV": 2.97}]}}}, "formation_energy_from_the_elements_in_mid_gap": {"about": "The guest comes from its element at 0 K, and any atom that it replaces returns to its own, so no compound limits their chemical potentials. The Fermi level is in the middle of HSE06's gap, and each method has its own lowest charge there. The elements have r²SCAN's structures and magnetic orders in each method, but for weak moments and moves worth under 0.05 eV, and any change that r²SCAN found in a larger supercell is added in each, unless the notes on HSE06 say otherwise. Unless it's noted otherwise, the r²SCAN and rev-vdW-DF2 values are VASP's, shifted by our DFT code's difference from it on single points in r²SCAN. The HSE06 value comes from the same code and supercells as its levels, with no dispersion forces. The rev-vdW-DF2 value comes from single points in VASP on r²SCAN's structures and spins, at each charge within 0.5 eV of the lowest in r²SCAN. HSE06's and rev-vdW-DF2's formation energies haven't been checked against measurements. HSE06's value rests on elemental Ce, and a hybrid is poorly suited to a metal with partly filled d bands.", "r²SCAN": {"program": "VASP, shifted towards our DFT code", "charge": -3, "energy_eV": 9.96}, "HSE06": {"program": "our DFT code", "charge": -3, "energy_eV": 10.72, "by_charge_with_fermi_level_at_valence_band_top_eV": {"+3": 8.11, "+1": 9.83, "0": 10.9, "−3": 16.17}}, "rev-vdW-DF2": {"program": "VASP, shifted towards our DFT code", "charge": -3, "energy_eV": 9.09}, "agreement": {"on_the_sign": "they agree", "spread_eV": 1.63, "spread_as_percent_of_the_mean_size": 16}}, "explaining_quantities": {"about": "These are for the first supercell, and the charges that came out stable, except those whose energy is only an estimate. Each functional relaxes from the last one's structure, and stops once it's predicted to gain under 8 meV more (16 in r²SCAN, after its first step), so distances may be a few hundredths of an Å off its own minimum, or still the last one's. One k-point can split bonds that should be equal, by as much as 6% for a soft centre in a narrow gap, and so a splitting of that size doesn't show a real distortion. A guest's move off its site may be false too. Orbitals are Kohn–Sham ones at the supercell's one k-point, which misses the band edges, and count from that functional's own valence-band top with no correction for the cell's charge, so they aren't transition levels. The nearest atoms needn't all be bonded.", "host_band_edges_on_r²SCAN's_structure_with_the_mean_potentials_aligned": {"r²SCAN": {"valence_band_top_eV": 0.0, "conduction_band_bottom_eV": 2.16}, "HSE06": {"valence_band_top_eV": -0.56, "conduction_band_bottom_eV": 3.07}}, "host_static_permittivity_in_r²SCAN_principal_values": [28.2, 28.2, 28.2], "r²SCAN": {"moments_and_shares": "within VASP's atomic spheres", "nearest_atoms_of_the_replaced_atom_Å": {"O": [2.35, 2.35, 2.35, 2.35, 2.35, 2.35, 2.35, 2.35]}, "by_charge": {"+3": {"is_settled": false, "nearest_atoms_Å": {"O": [1.93, 2.03, 2.06, 2.23, 2.26, 2.26, 2.32, 3.03]}, "guest_off_its_site_Å": 0.81, "largest_move_of_a_host_atom_Å": 0.94, "the_cell's_moment_μB": 0, "highest_filled_orbital": {"eV": -0.04, "percent_on_the_guest": 0}, "lowest_empty_orbital": {"eV": 0.35, "percent_on_the_guest": 0}}, "+1": {"nearest_atoms_Å": {"O": [1.98, 2.01, 2.21, 2.25, 2.32, 2.34, 2.82, 2.84]}, "guest_off_its_site_Å": 0.73, "largest_move_of_a_host_atom_Å": 0.9, "the_cell's_moment_μB": 2, "moment_on_the_guest_μB": 0.0, "highest_filled_orbital": {"eV": -0.01, "percent_on_the_guest": 0}, "lowest_empty_orbital": {"eV": 0.63, "percent_on_the_guest": 0}}, "0": {"nearest_atoms_Å": {"O": [1.99, 2.01, 2.03, 2.51, 2.53, 2.54, 2.59, 2.6]}, "guest_off_its_site_Å": 0.56, "largest_move_of_a_host_atom_Å": 1.18, "the_cell's_moment_μB": 1, "moment_on_the_guest_μB": 0.0, "highest_filled_orbital": {"eV": 0.16, "percent_on_the_guest": 1}, "lowest_empty_orbital": {"eV": 1.33, "percent_on_the_guest": 0}}, "-3": {"nearest_atoms_Å": {"O": [2.42, 2.44, 2.45, 2.47, 2.47, 2.48, 2.5, 2.52]}, "guest_off_its_site_Å": 0.04, "largest_move_of_a_host_atom_Å": 0.12, "the_cell's_moment_μB": 0, "highest_filled_orbital": {"eV": 0.04, "percent_on_the_guest": 0}, "lowest_empty_orbital": {"eV": 2.25, "percent_on_the_guest": 0}}}}, "HSE06": {"moments_and_shares": "Hirshfeld's and Voronoi's, in our DFT code", "nearest_atoms_of_the_replaced_atom_Å": {"O": [2.35, 2.35, 2.35, 2.35, 2.35, 2.35, 2.35, 2.35]}, "by_charge": {"+3": {"nearest_atoms_Å": {"O": [1.94, 1.99, 2.12, 2.24, 2.28, 2.41, 2.42, 3.05]}, "guest_off_its_site_Å": 0.82, "largest_move_of_a_host_atom_Å": 1.1, "the_cell's_moment_μB": 0, "highest_filled_orbital": {"eV": -0.02, "percent_on_the_guest": 0}, "lowest_empty_orbital": {"eV": 2.36, "percent_on_the_guest": 1}}, "+1": {"nearest_atoms_Å": {"O": [1.98, 2.01, 2.09, 2.12, 2.31, 2.62, 2.71, 3.12]}, "guest_off_its_site_Å": 0.8, "largest_move_of_a_host_atom_Å": 1.25, "the_cell's_moment_μB": 0, "highest_filled_orbital": {"eV": 0.51, "percent_on_the_guest": 1}, "lowest_empty_orbital": {"eV": 3.77, "percent_on_the_guest": 0}}, "0": {"nearest_atoms_Å": {"O": [1.99, 2.02, 2.05, 2.57, 2.6, 2.62, 2.65, 2.68]}, "guest_off_its_site_Å": 0.58, "largest_move_of_a_host_atom_Å": 1.23, "the_cell's_moment_μB": 1, "moment_on_the_guest_μB": 0.0, "highest_filled_orbital": {"eV": 0.03, "percent_on_the_guest": 1}, "lowest_empty_orbital": {"eV": 2.84, "percent_on_the_guest": 0}}, "-3": {"nearest_atoms_Å": {"O": [2.43, 2.45, 2.47, 2.48, 2.49, 2.5, 2.52, 2.54]}, "guest_off_its_site_Å": 0.05, "largest_move_of_a_host_atom_Å": 0.14, "the_cell's_moment_μB": 0, "highest_filled_orbital": {"eV": 0.0, "percent_on_the_guest": 0}, "lowest_empty_orbital": {"eV": 3.72, "percent_on_the_guest": 0}}}}, "DD-RSH-CAM": {"moments_and_shares": "Hirshfeld's and Voronoi's, in our DFT code", "nearest_atoms_of_the_replaced_atom_Å": {"O": [2.35, 2.35, 2.35, 2.35, 2.35, 2.35, 2.35, 2.35]}, "by_charge": {"+3": {"is_settled": false, "nearest_atoms_Å": {"O": [1.93, 2.0, 2.17, 2.23, 2.29, 2.42, 2.43, 3.05]}, "guest_off_its_site_Å": 0.79, "largest_move_of_a_host_atom_Å": 1.13, "the_cell's_moment_μB": 0, "highest_filled_orbital": {"eV": -0.02, "percent_on_the_guest": 0}, "lowest_empty_orbital": {"eV": 3.37, "percent_on_the_guest": 1}}, "+1": {"nearest_atoms_Å": {"O": [1.91, 1.93, 2.26, 2.29, 2.3, 2.39, 3.06, 3.08]}, "guest_off_its_site_Å": 0.92, "largest_move_of_a_host_atom_Å": 0.96, "the_cell's_moment_μB": 2, "moment_on_the_guest_μB": 0.0, "highest_filled_orbital": {"eV": -0.02, "percent_on_the_guest": 0}, "lowest_empty_orbital": {"eV": 2.95, "percent_on_the_guest": 1}}, "0": {"nearest_atoms_Å": {"O": [1.98, 2.0, 2.05, 2.59, 2.6, 2.66, 2.69, 2.71]}, "guest_off_its_site_Å": 0.59, "largest_move_of_a_host_atom_Å": 1.28, "the_cell's_moment_μB": 1, "moment_on_the_guest_μB": 0.0, "highest_filled_orbital": {"eV": 0.02, "percent_on_the_guest": 1}, "lowest_empty_orbital": {"eV": 3.8, "percent_on_the_guest": 0}}, "-3": {"nearest_atoms_Å": {"O": [2.44, 2.47, 2.49, 2.5, 2.51, 2.53, 2.55, 2.58]}, "guest_off_its_site_Å": 0.06, "largest_move_of_a_host_atom_Å": 0.16, "the_cell's_moment_μB": 0, "highest_filled_orbital": {"eV": 0.0, "percent_on_the_guest": 0}, "lowest_empty_orbital": {"eV": 5.17, "percent_on_the_guest": 0}}}}}, "structure": {"host": {"relaxed_in": "r²SCAN", "relaxed_by": "our DFT code", "cell": {"a": 5.438}, "sites": [["Ce", "4a", 0, 0, 0], ["O", "8c", 0.25, 0.25, 0.25]], "starting_structure": "a measured one from the Crystallography Open Database"}, "defect_in_r²SCAN": {"supercell_vectors_Å": [[-2.719, 5.438, 8.156], [8.156, 5.438, 2.719], [-8.156, 5.438, -2.719]], "the_16_nearest_atoms_from_the_guest_by_charge_Å": {"+3, not settled": [["O", 0.67, -1.31, -1.26], ["O", 0.55, 1.5, -1.25], ["O", 0.53, -1.26, 1.54], ["O", -1.82, -0.51, 1.19], ["O", 0.53, 1.54, 1.56], ["O", -1.91, 1.15, -0.36], ["O", -1.96, 0.8, 0.94], ["O", -2.31, -1.42, -1.35], ["Ce", 1.96, 0.11, -2.53], ["Ce", 1.92, -2.61, 0.09], ["Ce", 1.86, 2.8, 0.15], ["Ce", 1.84, 0.16, 2.87], ["Ce", -0.77, -2.55, -2.54], ["O", 3.2, -1.21, 1.51], ["O", 3.27, 1.45, -1.19], ["O", 3.34, -1.28, -1.2]], "+1": [["O", -1.19, -0.75, -1.39], ["O", -1.2, -0.75, 1.42], ["O", 1.25, 1.73, -0.56], ["O", 1.63, -0.71, -1.38], ["O", 1.64, -0.73, 1.46], ["O", 1.32, 1.79, 0.71], ["O", -1.13, 2.14, -1.44], ["O", -1.18, 2.13, 1.47], ["Ce", -2.48, -2.01, 0.06], ["Ce", 0.17, -2.01, -2.65], ["Ce", 0.21, -2.01, 2.74], ["Ce", 2.92, -2.02, 0.02], ["Ce", -2.42, 0.74, -2.67], ["Ce", -2.47, 0.7, 2.69], ["O", -1.2, -3.41, -1.27], ["O", -1.12, -3.41, 1.48]], "0": [["O", -1.02, -1.01, -1.38], ["O", -1.01, -1.02, 1.41], ["O", 1.44, 1.41, -0.27], ["O", -0.95, 1.83, -1.43], ["O", 1.83, -1.01, -1.43], ["O", -1.02, 1.82, 1.45], ["O", 1.85, -1.05, 1.48], ["O", 1.71, 1.68, 1.02], ["Ce", -2.3, -2.31, 0.04], ["Ce", 0.36, -2.29, -2.65], ["Ce", -2.26, 0.43, -2.68], ["Ce", -2.3, 0.4, 2.7], ["Ce", 0.4, -2.29, 2.73], ["Ce", -2.27, 3.07, 0.0], ["Ce", 3.09, -2.3, 0.01], ["O", -3.67, -0.91, -1.33]], "-3": [["O", 1.39, 1.39, 1.41], ["O", 1.39, 1.39, -1.44], ["O", 1.4, -1.44, 1.41], ["O", -1.46, 1.39, 1.42], ["O", 1.39, -1.44, -1.44], ["O", -1.46, 1.39, -1.44], ["O", -1.46, -1.44, 1.42], ["O", -1.47, -1.45, -1.44], ["Ce", 2.66, 2.65, -0.01], ["Ce", -0.04, 2.65, 2.68], ["Ce", 2.66, -0.02, 2.67], ["Ce", -0.03, 2.66, -2.7], ["Ce", 2.66, -2.7, 0.0], ["Ce", 2.65, -0.02, -2.71], ["Ce", -2.72, 2.65, -0.02], ["Ce", -0.04, -2.7, 2.68]]}}}, "notes": {"on all the methods": ["Charges from +3 to −3 were calculated, in a supercell of 60 atoms whose images lie 10.2 Å apart. There, at one mean-value k-point, away from Γ, VASP relaxed 108 defect structures with PBEsol, and then, with r²SCAN, the best at each charge that the defect held. A relaxation stops, often at its first step in the second functional, once it is predicted to gain under 4 meV more in the first or 8 meV in the second (16 after its first step), and that gain is counted. One that runs out of steps may have up to 50 meV left. The size correction (after Kumagai and Oba) uses a static permittivity of 28. Of the structures in PBEsol, 64 began from random distortions, at charges of +3, +2, +1, 0, −1 and −3, and nine of these came to no usable end. Where PBEsol left other forms near the best there, the lowest few were relaxed in r²SCAN too. Last, eight in PBEsol began from the best structure of a nearby charge. That stage, with its finds carried to nearby charges, lowered the first supercell's own state by 0.92 eV at +3 and 0.43 eV at +1. Since the first supercell's size can decide between close structures, eight more of them, at charges of +3, +2, 0, −1 and −3, were relaxed in r²SCAN in a larger one too. Of those, two gave no usable energy. No clearly lower state came of that.", "Much of the conduction-band bottom lies on Ce, whose 4f levels r²SCAN misplaces, so the defect's levels are less sure than usual.", "Only the nearest neighbours are listed, so longer bonds may be left out.", "Every value leaves out spin–orbit coupling, which in r²SCAN narrows the host's gap by 0.07 eV (3%).", "The host was relaxed with its symmetry kept. On a coarser k-mesh that both codes took, VASP's gap with the supercell's PAW files differs from our DFT code's in HSE06 by −0.149 eV (−4.1%), and in DD-RSH-CAM by −0.248 eV (−4.8%). The conduction-band bottom is set by our DFT code's gap, so depths below it from VASP's cells would change by as much against VASP's own.", "DD-RSH-CAM's share of exact exchange comes from the electronic permittivity in r²SCAN, and wasn't made self-consistent. Fitted to the screening in the random-phase approximation on r²SCAN's bands, its inverse range is 1.46 Å⁻¹.", "The search can still miss a lower structure. In 91 settled defects of a random sample, twelve further random starting structures at each charge that they held lowered the least energy at some Fermi level by over 0.1 eV in 11, in r²SCAN's first supercell. The median of those falls was 0.4 eV (17% of the gap), and the largest 1.9 eV. Counting unstable charges too, 27 of 424 states fell by over 0.1 eV. This record's values include no such further random structures.", "At a charge of +1, the stage with random starts replaced the search's earlier state, for a gain of under 0.5 eV. That earlier state didn't go on to any larger supercell or hybrid, where it could be the lower. ", "To scale any error here, 0.1 eV is 2.8% of this crystal's gap in HSE06. The tests and other runs of ours that the methods' notes cite mostly used earlier builds of the programs."], "on r²SCAN": ["Aligned by the mean electrostatic potential, HSE06's valence-band top lies 0.56 eV below r²SCAN's, and its conduction-band bottom 0.91 eV above r²SCAN's, whose gap is 2.16 eV with the supercell's settings. Unless it is said below, a deep level stays put while those edges move, so its depth changes by that edge's shift.", "With r²SCAN, VASP also relaxed the states that are stable or nearly so in a larger supercell, of 117 atoms whose images lie 12.8 Å apart, and corrected them likewise. That changed their energies by +0.25 eV at +3, +0.18 eV at +2, +0.05 eV at +1, +0.03 eV at 0, +0.04 eV at −1, +0.05 eV at −2 and +0.15 eV at −3. The results include those changes, while the structures and the relaxation that follows a capture are the first cell's. Any other charge takes the change of the nearest one that was repeated. Counting from the valence-band top, the first cell alone gave (+3/+1) at 0.72 eV; (+1/0) at 0.89 eV; (0/−3) at 1.48 eV. Not all of that is settled. A still larger cell might move the formation energy by up to as much again, either way.", "The level (0/−3) takes more than one electron at once (negative U), and there the charge −1 lies 0.02 eV higher and −2 lies 0.52 eV higher.", "At a charge of −3, it has 8 O at 2.42 to 2.52 Å, where Ce had 8 O at 2.35 Å. At a charge of 0, with one unpaired electron and 80% of the atoms' spin on two O, it has 6 O at 1.99 to 2.54 Å, where Ce had 8 O at 2.35 Å (of which 2 O are now 2.60 Å away), and lies 0.6 Å off the site, and one O atom has moved 1.2 Å towards the defect's site, and two O have formed a bond of 1.35 Å. At a charge of +1, with two unpaired electrons and 69% of the atoms' spin on two O, it has 6 O at 1.98 to 2.34 Å, where Ce had 8 O at 2.35 Å (of which 2 O are now 2.83 Å away), and lies 0.7 Å off the site, and 2 O atoms have moved 0.8 to 0.9 Å towards the defect's site, and two O have formed a bond of 1.28 Å. At a charge of +3, it has 7 O at 1.93 to 2.32 Å, where Ce had 8 O at 2.35 Å (of which 1 O is now 3.03 Å away), and lies 0.8 Å off the site, and 3 O atoms have moved 0.9 Å towards the defect's site, and two O have formed a bond of 1.34 Å.", "Of that relaxation, 0.24 eV is the correction for the cell's size, mostly for the ions' polarisation beyond it. The motion and its forces are only those within the cell. By the forces that set off that motion, the phonons' mean energy is 63 meV, and so the Huang–Rhys factor is 15. That makes the band 0.57 eV wide at half its height in the cold, and 0.62 eV at 300 K. The two states' parabolas cross 0.37 eV up, which is the classical barrier to capture without light. Any error in HSE06's gap passes into these energies. That isn't among the levels above, since the state at a charge of −1 misses being stable by 0.02 eV where it comes nearest. In that state, it has 5 O at 2.06 to 2.53 Å, where Ce had 8 O at 2.35 Å (of which 3 O are now 2.57 to 2.65 Å away), and lies 0.4 Å off the site, and one O atom has moved 1.2 Å off its site, and two O have formed a bond of 1.46 Å. Stiff modes rule the phonons' mean energy, so the Huang–Rhys factor is a lower bound. The electron is taken from its band's edge, though by this method it first traps itself in this crystal, by 0.25 eV, which would lower the zero-phonon line by as much. In our tests of an earlier version of this method in GaN, emission peaks were 0.15 to 0.9 eV too low, or 4 to 26% of its gap.", "At a charge of +3, some of the holes are in a bond between the host's own O atoms. In r²SCAN the lowest such bond that we found in the perfect crystal, calculated likewise, has its own level (+2/0) 0.62 eV above the valence-band top. The defect's state in r²SCAN lies about as low as it would with such holes in such bonds far away, so they are taken as the host's, and that method counts no charge from +3 up. Whether a charge more positive than +1 is stable isn't known, since that turns on an energy that this method can't give.", "These numbers aren't settled, and are only for information. With the Fermi level at the valence-band top, the formation energy came out at 2.20 eV at a charge of +3 and 2.92 eV at +2. Counted from the valence-band top, the runs put the level (+3/+1) at 0.62 eV.", "O₂ is taken as no richer than at 1000 K and 1 bar, and all else is at 0 K. With the Fermi level less than 0.68 eV below the conduction-band bottom its energy is below zero, so it would form until it had pushed the Fermi level back.", "HSE06 often makes so wide a gap too narrow, by a few tenths of an eV or, in the widest, by over 2 eV, so levels may lie further from one edge or both than is given, and one just inside the true gap may be missed. The edges' error also passes into the formation energies of charged states, and of those with a shallow or localised carrier.", "The chemical potentials rest on energies at 0 K in r²SCAN, by our DFT code, of the elements, the host and any competing phases, each relaxed within its symmetry and searched for lower magnetic states in small cells. Those phases were picked from lists of known and predicted crystals by earlier calculations and learned potentials' estimates, so one may have been missed. Unmeasured cells that seem to be only the host with a little of the guest weren't counted.", "Between the charges +3 and +1 this Li's Bader charge changes by only 0.01 e, so the carriers that make that difference probably lie mostly on the host's atoms.", "Between the charges +1 and 0 this Li's Bader charge changes by only 0.01 e, so the carriers that make that difference probably lie mostly on the host's atoms.", "Between the charges 0 and −3 this Li's Bader charge changes by only 0.01 e, so the carriers that make that difference probably lie mostly on the host's atoms.", "This Li has no valence electron left to give once the defect's charge is −3, so at +3 the further holes are on the host's atoms."], "on HSE06": ["Our DFT code then relaxed the perfect cell and 13 of the defect's structures in HSE06, on the same lattice. The perfect cell's atoms hardly moved. The valence-band top is the perfect cell's highest level, moved by HSE06's step from its k-point to the true top, and the gap of 3.6 eV is HSE06's by our DFT code.", "At each structure's end our DFT code searched for a lower electronic state, with the net spin free. The atoms were held in that search, so it can miss a state that is lower only once they have moved. At a charge of +3 the state that counts is that search's, with opposed moments and no net spin, and lies 0.53 eV below the state with no net spin from which the search began, which is part of its gain on relaxing.", "At a charge of +2 the defect was also relaxed from the structure and spin that it first had in DD-RSH-CAM, which gave no clearly lower state that it holds tightly. At a charge of −2 the defect was also relaxed from the structure and spin that it first had in DD-RSH-CAM, which gave no clearly lower state that it holds tightly. At a charge of +1 the defect was also relaxed from this hybrid's state at a charge of 0, with a further hole put on another O nearby, which gave no clearly lower state with that hole trapped.", "With r²SCAN, VASP also relaxed the states that are stable or nearly so in a larger supercell, of 117 atoms whose images lie 12.8 Å apart, and corrected them likewise. That changed their energies by +0.25 eV at +3, +0.18 eV at +2, +0.05 eV at +1, +0.03 eV at 0, +0.04 eV at −1, +0.05 eV at −2 and +0.15 eV at −3. HSE06 wasn't run in that cell, and its energies at those charges are given the same changes. Any other charge takes the change of the nearest one that was repeated.", "As the Fermi level rises through the gap, the defect's charge goes from +3 to +1, then 0, then −3. (+3/+1) lies 0.86 eV above the valence-band top and 2.77 eV below the conduction-band bottom. It takes more than one electron at once (negative U), and there the charge +2 lies 0.43 eV higher. (+1/0) lies 1.08 eV above the valence-band top and 2.55 eV below the conduction-band bottom. (0/−3) lies 1.75 eV above the valence-band top and 1.87 eV below the conduction-band bottom. It takes more than one electron at once (negative U), and there the charge −1 lies 0.02 eV higher and −2 lies 0.64 eV higher.", "Counting from the valence-band top, the study from r²SCAN's energies, in the same gap, has (+3/+1) at 0.62 eV; (+1/0) at 0.86 eV; (0/−3) at 1.52 eV. Not all of that study's levels are settled.", "At a charge of −3, it has 8 O at 2.43 to 2.54 Å, where Ce had 8 O at 2.35 Å. At a charge of 0, with one unpaired electron and 90% of the atoms' spin on two O, it has 3 O at 1.99 to 2.05 Å, where Ce had 8 O at 2.35 Å (of which 5 O are now 2.57 to 2.68 Å away), and lies 0.6 Å off the site, and one O atom has moved 1.2 Å towards the defect's site, and two O have formed a bond of 1.31 Å. At a charge of +1, it has 5 O at 1.98 to 2.31 Å, where Ce had 8 O at 2.35 Å (of which 3 O are now 2.62 to 3.12 Å away), and lies 0.8 Å off the site, and 2 O atoms have moved 1.2 Å off their sites, and two O have formed a bond of 1.41 Å. At a charge of +3, it has 7 O at 1.94 to 2.42 Å, where Ce had 8 O at 2.35 Å (of which 1 O is now 3.05 Å away), and lies 0.8 Å off the site, and 3 O atoms have moved 0.8 to 1.1 Å towards the defect's site, and two O have formed a bond of 1.31 Å.", "The defect's own relaxation in HSE06 gained 0.83 eV at +3, 0.28 eV at +2, 1.03 eV at +1, 0.16 eV at 0, 0.08 eV at −1, 0.18 eV at −2 and 0.04 eV at −3.", "The following capture's numbers are only for information, and aren't settled, since one of its two states isn't counted as stable. At a charge of 0 the defect can capture an electron from the conduction-band bottom, which frees 1.85 eV. The atoms then move, by 2.6 amu^½ Å in mass-weighted distance, and give 1.23 eV to phonons, so the emission peaks at 0.62 eV. Of that relaxation, 0.25 eV is the correction for the cell's size, mostly for the ions' polarisation beyond it. The motion and its forces are only those within the cell. By the forces that set off that motion, the phonons' mean energy is 79 meV, and so the Huang–Rhys factor is 16. That makes the band 0.74 eV wide at half its height in the cold, and 0.77 eV at 300 K. The two states' parabolas cross 0.08 eV up, which is the classical barrier to capture without light. Any error in HSE06's gap passes into these energies. This capture is at the level (0/−1), 1.77 eV above the valence-band top and 1.85 eV below the conduction-band bottom. That isn't among the levels above, since the state at a charge of −1 misses being stable by 0.02 eV where it comes nearest. In that state, it has 4 O at 2.07 to 2.54 Å, where Ce had 8 O at 2.35 Å (of which 4 O are now 2.56 to 2.67 Å away), and lies 0.4 Å off the site, and one O atom has moved 1.3 Å off its site, and two O have formed a bond of 1.43 Å.", "HSE06 often makes so wide a gap too narrow, by a few tenths of an eV or, in the widest, by over 2 eV, so levels may lie further from one edge or both than is given, and one just inside the true gap may be missed.", "The search can miss holes that are trapped on separate anions, and the hybrid was given a further start for them only where its notes say so, on one choice of atoms. So a state with several holes may lie lower than any here, by some tenths of an eV or more, which would move or add levels on the valence band's side.", "This Li has no valence electron left to give once the defect's charge is −3, so at +1 and +3 the further holes are on the host's atoms."], "on DD-RSH-CAM": ["Our DFT code then relaxed the perfect cell and twelve of the defect's structures in DD-RSH-CAM, on the same lattice. The perfect cell's atoms hardly moved. The valence-band top is the perfect cell's highest level, moved by DD-RSH-CAM's step from its k-point to the true top, and the gap of 5.1 eV is DD-RSH-CAM's by our DFT code. DD-RSH-CAM's share of exact exchange falls from 100% at short range to 15% at long range, which is the inverse of the crystal's electronic permittivity, and is half way between at 0.3 Å. Where a band edge is made of f levels, DD-RSH-CAM's gap can be far too wide. In our tests of CeO₂ and ThO₂, whose f shells are empty, it is 5.0 and 7.3 eV, where HSE06 gives 3.6 and 6.1.", "At a charge of +3, some of the holes are in a bond between the host's own O atoms. In DD-RSH-CAM the lowest such bond that we found in the perfect crystal, calculated likewise, has its own level (+2/0) 1.36 eV above the valence-band top. The defect's state in DD-RSH-CAM lies about as low as it would with such holes in such bonds far away, so they are taken as the host's, and that method counts no charge from +3 up. Whether a charge more positive than +1 is stable isn't known.", "At each structure's end our DFT code searched for a lower electronic state, with the net spin free. The atoms were held in that search, so it can miss a state that is lower only once they have moved. At a charge of +3 the state that counts is that search's, with opposed moments and no net spin, and lies 1.00 eV below the state with no net spin from which the search began, which is part of its gain on relaxing.", "At a charge of +2 the defect was also relaxed from the structure and spin that it first had in HSE06, which gave no clearly lower state that it holds tightly. At a charge of +1 the defect was also relaxed from the structure and spin that it first had in HSE06, which gave no clearly lower state that it holds tightly.", "With r²SCAN, VASP also relaxed the states that are stable or nearly so in a larger supercell, of 117 atoms whose images lie 12.8 Å apart, and corrected them likewise. That changed their energies by +0.25 eV at +3, +0.18 eV at +2, +0.05 eV at +1, +0.03 eV at 0, +0.04 eV at −1, +0.05 eV at −2 and +0.15 eV at −3. DD-RSH-CAM wasn't run in that cell, and its energies at those charges are given the same changes. Any other charge takes the change of the nearest one that was repeated.", "As the Fermi level rises through the gap, the defect's charge seems to go from +3 to +1, then 0, then −3. (+3/+1) isn't settled, and came out 1.34 eV above the valence-band top and 3.79 eV below the conduction-band bottom. It takes more than one electron at once (negative U), and there the charge +2 lies 0.15 eV higher. (+1/0) lies 1.39 eV above the valence-band top and 3.75 eV below the conduction-band bottom. (0/−3) lies 2.17 eV above the valence-band top and 2.97 eV below the conduction-band bottom. It takes more than one electron at once (negative U), and there the charge −1 lies 0.10 eV higher and −2 lies 0.41 eV higher.", "Counting from the valence-band top, the study from r²SCAN's energies, in HSE06's gap of 3.6 eV, has (+3/+1) at 0.62 eV; (+1/0) at 0.86 eV; (0/−3) at 1.52 eV. That puts (+3/+1) 3.01 eV, (+1/0) 2.77 eV and (0/−3) 2.11 eV below HSE06's conduction-band bottom. Not all of that study's levels are settled.", "At a charge of −3, it has 8 O at 2.44 to 2.58 Å, where Ce had 8 O at 2.35 Å. At a charge of 0, with one unpaired electron and 92% of the atoms' spin on two O, it has 3 O at 1.98 to 2.05 Å, where Ce had 8 O at 2.35 Å (of which 5 O are now 2.59 to 2.71 Å away), and lies 0.6 Å off the site, and one O atom has moved 1.3 Å towards the defect's site, and two O have formed a bond of 1.29 Å. At a charge of +1, with two unpaired electrons and 90% of the atoms' spin on two O, it has 6 O at 1.91 to 2.39 Å, where Ce had 8 O at 2.35 Å (of which 2 O are now 3.07 Å away), and lies 0.9 Å off the site, and 2 O atoms have moved 0.9 to 1.0 Å towards the defect's site, and two O have formed a bond of 1.19 Å. At a charge of +3, it has 7 O at 1.93 to 2.43 Å, where Ce had 8 O at 2.35 Å (of which 1 O is now 3.05 Å away), and lies 0.8 Å off the site, and 2 O atoms have moved 0.9 to 1.1 Å towards the defect's site, and two O have formed a bond of 1.30 Å.", "The defect's own relaxation in DD-RSH-CAM gained 1.56 eV at +3, 0.63 eV at +2, 0.56 eV at +1, 0.31 eV at 0, 0.18 eV at −1, 0.39 eV at −2 and 0.08 eV at −3.", "The following capture's numbers are only for information, and aren't settled, since one of its two states isn't counted as stable. At a charge of 0 the defect can capture an electron from the conduction-band bottom, which frees 2.87 eV. The atoms then move, by 2.7 amu^½ Å in mass-weighted distance, and give 1.48 eV to phonons, so the emission peaks at 1.39 eV. Of that relaxation, 0.27 eV is the correction for the cell's size, mostly for the ions' polarisation beyond it. The motion and its forces are only those within the cell. By the forces that set off that motion, the phonons' mean energy is 89 meV, and so the Huang–Rhys factor is 17. That makes the band 0.86 eV wide at half its height in the cold, and 0.88 eV at 300 K. The two states' parabolas cross 0.33 eV up, which is the classical barrier to capture without light. Any error in DD-RSH-CAM's gap passes into these energies. This capture is at the level (0/−1), 2.27 eV above the valence-band top and 2.87 eV below the conduction-band bottom. That isn't among the levels above, since the state at a charge of −1 misses being stable by 0.10 eV where it comes nearest. In that state, it has 4 O at 2.06 to 2.54 Å, where Ce had 8 O at 2.35 Å (of which 4 O are now 2.57 to 2.69 Å away), and lies 0.4 Å off the site, and one O atom has moved 1.3 Å off its site, and two O have formed a bond of 1.43 Å.", "The search can miss holes that are trapped on separate anions, and the hybrid was given a further start for them only where its notes say so, on one choice of atoms. So a state with several holes may lie lower than any here, by some tenths of an eV or more, which would move or add levels on the valence band's side.", "This Li has no valence electron left to give once the defect's charge is −3, so at +3 the further holes are on the host's atoms."]}, "run_times": ["HSE06 single point, with a search for lower states, in our DFT code, 2 runs (60 atoms): 213 to 368 s each on 8 vCPUs (AMD EPYC).", "HSE06 relaxation, with a search for lower states, in our DFT code, 14 runs (60 atoms): 157 to 14,794 s each on 8 vCPUs (AMD EPYC, Intel Xeon).", "HSE06 band edges of the host in our DFT code (3 atoms): 9 s on 16 vCPUs (AMD EPYC).", "DD-RSH-CAM single point, with a search for lower states, in our DFT code, 2 runs (60 atoms): 232 to 804 s each on 8 vCPUs (AMD EPYC).", "DD-RSH-CAM relaxation, with a search for lower states, in our DFT code, 14 runs (60 atoms): 226 to 14,196 s each on 8 vCPUs (AMD EPYC, Intel Xeon).", "DD-RSH-CAM band edges of the host in our DFT code (3 atoms): 10 s on 16 vCPUs (AMD EPYC).", "HSE06 single point of a reference in our DFT code, 2 runs (1 atoms): 10 to 25 s each on 8 vCPUs (AMD EPYC).", "r²SCAN single point, with a search for lower states, in our DFT code, 5 runs (60 atoms): 41 to 239 s each on 8 vCPUs (AMD EPYC, Intel Xeon).", "r²SCAN single point of a reference in our DFT code, 2 runs (1 atoms): 3 s each on 8 vCPUs (AMD EPYC)."]}